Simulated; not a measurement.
{"formula": "Ti2CoGe2", "space_group": "C2/m", "property": "electric field gradients and quadrupole couplings", "method": {"name": "r²SCAN", "program": "dft", "known_error": "In our tests on 74 crystals, 83 quadrupole couplings of various elements lay typically 10% from the measured ones, and within 25% four times in five, though small ones can be far off."}, "notes": ["The gradients are for atoms at rest. Vzz is the tensor's principal value of largest size. A coupling is the size of eQVzz/h, for the isotope's tabulated quadrupole moment Q (Stone, IAEA, INDC(NDS)-0833, 2021). A site's number counts its element's sites in the structure's order.", "The remaining notes are on the crystal's structure and ground state.", "r²SCAN puts the magnetic metals Cr, Fe and Co too low in energy beside many of their compounds, so one that has been made can seem unstable, most of all where that element is among its competing phases."], "structure": {"cell": {"a": 9.375, "b": 3.794, "c": 9.205, "beta": 116.26}, "sites": [["Ti", "4i", 0.0073, 0, 0.1731], ["Ti", "4i", 0.1806, 0, 0.6162], ["Co", "4i", 0.2859, 0, 0.1729], ["Ge", "4i", 0.3481, 0, 0.9456], ["Ge", "4i", 0.4591, 0, 0.616]], "relaxed_in": "r²SCAN", "starting_structure": "a guess, made by putting other elements into a structure that a learned potential had relaxed, and scaling its cell"}, "values": {"sites": {"Ti1": {"Vzz_1e21_V_per_m2": -3.02, "asymmetry": 0.21, "isotope": "49Ti", "quadrupole_coupling_size_MHz": 18.0, "highest_NQR_line_MHz": 3.85}, "Ti2": {"Vzz_1e21_V_per_m2": -1.5, "asymmetry": 0.7, "isotope": "49Ti", "quadrupole_coupling_size_MHz": 8.94, "highest_NQR_line_MHz": 1.82}, "Co": {"Vzz_1e21_V_per_m2": -3.56, "asymmetry": 0.48, "Vzz_axis": "along b", "isotope": "59Co", "quadrupole_coupling_size_MHz": 36.2, "highest_NQR_line_MHz": 7.57}, "Ge1": {"Vzz_1e21_V_per_m2": 10.3, "asymmetry": 0.43, "isotope": "73Ge", "quadrupole_coupling_size_MHz": 48.8, "highest_NQR_line_MHz": 8.0}, "Ge2": {"Vzz_1e21_V_per_m2": 7.59, "asymmetry": 0.44, "isotope": "73Ge", "quadrupole_coupling_size_MHz": 36.0, "highest_NQR_line_MHz": 5.9}}}, "ground_state": {"method": "r²SCAN", "program": "dft", "energy_above_hull_meV_per_atom": 72, "magnetic_order": "none"}, "notes_on_the_results": {"notes": ["By Löwdin's projections, Co's d orbitals hold 8.00 electrons, and dxy + dx²−y² − (dxz + dyz)/2 − dz² is −0.09, with z along the axis of Vzz. These counts move charge from anions to cations, so they compare only between sites with like neighbours, and to about 0.03 electron. A positive imbalance makes Vzz more positive, but uneven p orbitals, which aren't counted, often outweigh it.", "At Ti1, Ti2, Ge1 and Ge2, a coarser mesh of k-points may change the gradient by up to a quarter, or by 0.04 × 10²¹ V/m² where it is small."]}, "run_times": {"this_property": ["r²SCAN single point with electric field gradients, 2 runs (10 atoms): 27 s (1,512 k-points) and 51 s (3,024 k-points) on 16 vCPUs (AMD EPYC).", "r²SCAN single point (10 atoms, 675 k-points): 17 s on 16 vCPUs (AMD EPYC).", "Together these used 25 vCPU-minutes."]}}